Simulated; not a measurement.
{"formula": "NiPt3B2", "space_group": "C2/m", "property": "orbital make-up of the electronic states", "method": {"name": "r²SCAN, with Löwdin's projections of the states", "program": "our DFT code", "known_error": "In our tests on 61 crystals, our DFT code and VASP agreed within 0.05 eV on a centre and 1 point on a share nine times in ten, but another choice of orbitals often changes a share by 10 to 60% of itself, and typically moves a centre by 0.1 eV, or by 0.3 for an early metal's d and 0.7 for a metal's p."}, "notes": ["Our DFT code projects the states on free atoms' orbitals, made orthogonal by Löwdin's method, and our own script averages over energy, so counts and shares are approximate.", "A shell's centre is the mean energy of the middle 80% of its filled states, over all its element's atoms, and its marks are the means around their 10% and 90% points. Its count includes its share of the bonds, so a formally empty shell has one too.", "Energies are from the Fermi level, and states are counted down to −12 eV, or −17 for B 2p. A shell may have gaps between its marks, so its centre is a mean and needn't be a level. Weight in a distant band can pull a mark far out, and the centre too.", "Densities of states are of both spins, and are converged to about 5%, except beside narrow peaks and in dips. Those at the Fermi level are averaged over about 0.1 eV, so beside a steep edge they take in its tail.", "The rest of the states lies in shells that aren't named, such as most elements' outer s, or in no orbital, as between the atoms. Most metals' empty p shells aren't projected on, so their neighbours' counts and shares take in part of that weight.", "These states are calculated without spin–orbit coupling, which would split Pt 5d."], "structure": {"cell": {"a": 12.099, "b": 3.434, "c": 7.454, "beta": 110.5}, "sites": [["Ni", "4i", 0.0648, 0, 0.1689], ["Pt", "4i", 0.1685, 0, 0.533], ["Pt", "4i", 0.304, 0, 0.9149], ["Pt", "4i", 0.4499, 0, 0.2958], ["B", "4i", 0.1132, 0, 0.9064], ["B", "4i", 0.3622, 0, 0.6649]], "relaxed_in": "r²SCAN", "starting_structure": "a calculated one from the Alexandria database"}, "values": {"filled_shells": {"Ni 3d": {"electrons_per_atom": 8.8, "centre_eV": -2.31, "lower_mark_eV": -4.9, "upper_mark_eV": -1.0}, "Pt 5d": {"electrons_per_atom": 8.8, "centre_eV": -4.11, "lower_mark_eV": -7.1, "upper_mark_eV": -1.5}, "B 2p": {"electrons_per_atom": 2.5, "centre_eV": -5.53, "lower_mark_eV": -7.7, "upper_mark_eV": -2.1}}, "states_at_the_fermi_level_per_eV_per_atom": 0.28, "mean_states_per_eV_per_atom_in_ranges_from_the_fermi_level": {"−1.5 to 0 eV": 0.57, "−0.3 to 0 eV": 0.39, "0 to 0.3 eV": 0.24, "0 to 1.5 eV": 0.29}, "shares_at_the_fermi_level_percent": {"Pt 5d": 41, "Ni 3d": 21, "B 2p": 17, "the rest": 21}, "states_at_the_fermi_level_per_eV_per_atom_of_its_element": {"Ni 3d": 0.35, "Pt 5d": 0.23, "B 2p": 0.15}}, "ground_state": {"method": "r²SCAN", "program": "our DFT code", "energy_above_hull_meV_per_atom": 11, "magnetic_order": "none"}, "notes_on_the_results": {"notes": ["Within 1.5 eV of the Fermi level the density of states, per eV and atom and averaged over about 0.1 eV, is highest (1.54) at the lower end of that range. Within 1.5 eV of the Fermi level it is lowest (0.19) at +0.60 eV."]}, "run_times": {"this_property": ["Our DFT code, r²SCAN single point with density of states (12 atoms, 605 k-points, 4,000-point k-mesh for the density of states): 72 s on 16 vCPUs (AMD EPYC)."]}}